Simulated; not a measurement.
{"material": "amorphous SiO₂/largely crystalline HfO₂ with an oxide layer of 75% Dy and 25% Ta", "family": "dipole layers between amorphous silica and largely crystalline hafnia", "design": {"dopant": "Dy", "codopant": "Ta", "share": 25}, "added_cations_1e14_per_cm2": {"Dy": 5.44, "Ta": 1.81}, "method": "Learned potentials made this structure. NEP89 quenched the two films, and PET-MAD relaxed them, and then, with every mass set to 25 u, melted the middle of the stack at 5000 K, held it at 3200 K for 4.5 ps, cooled it to 1400 K in 9 ps and then to 100 K, and relaxed it. r²SCAN in our DFT code at 500 eV (PAW, Γ point, dipole correction) then relaxed it for up to 12 steps, towards 0.12 eV/Å. Atoms tagged 0 stayed where the potentials put them, and those tagged 2 moved as one body. The undoped stacks' and crystalline oxides' values were calculated beforehand in our DFT code, with the same PAW files. A threshold shift is the vacuum step of a blank, which is the same stack with a layer of HfO₂, less this stack's. The learned potential is poor for open 4f shells, so it melted Y in place of Dy, and only the DFT relaxation tells the two apart. There Dy is trivalent, with its 4f electrons held in the core, so their levels are left out of the gap.", "check_against_measurements": "This method missed its check: for six elements, differences between mean shifts were 0.32 V off, where 0.25 was allowed and predicting no change gives 0.44. That supports a large change's direction, and not its size. The other quantities are unchecked. Measured with Dy alone, in other stacks: about −0.25 V from a 1 nm cap, of which an unknown share reached the interface (Van Elshocht et al., Journal of Vacuum Science and Technology B 27, 209, 2009).", "limits": "There is no silicon channel, gate metal or fixed charge, and the layer was put at the interface by hand. The potentials have no explicit long-range electrostatics. PET-MAD's energies favour large dipoles more than r²SCAN's do, so it probably exaggerates differences between layers. The slab's free faces can set its gap. The melt's height is fixed by an assumed volume for each oxide, which the added thickness mostly repeats.", "note": "This is one small glass. Its step scatters from glass to glass by 0.6 to 1.2 V, depending on the layer, so only the mean of many is a prediction. A state's shares are as our DFT code divides it among the atoms, and another division would give other shares.", "caution": "Some of these results are doubtful; see the notes after them.", "zero_of_the_shifts": "The blank only adds HfO₂ to HfO₂, which should shift nothing, yet its vacuum step lies 0.26 ± 0.05 V from that of the stack with no layer, for an unknown cause. So the zero of these shifts is unsure by about that much, and those from the blank were mostly more negative than the measured ones.", "threshold_shift_of_all_cells_V": {"mean": -0.302, "standard_error": 0.072, "cells": 127, "mean_from_the_stack_with_no_layer": -0.039}, "r2SCAN": {"vacuum_step_hafnia_less_silica_eV": -1.698, "slab_gap_eV": 3.886, "highest_filled_state_shares": {"O": 0.96, "Si": 0.01, "Hf": 0.01, "Dy": 0.01, "Ta": 0.0}, "lowest_empty_state_shares": {"O": 0.41, "Si": 0.0, "Hf": 0.59, "Dy": 0.0, "Ta": 0.0}, "threshold_shift_V": 0.148, "largest_force_left_eV_per_angstrom": 0.097, "dopants": {"Dy": {"effective_coordination_number": 5.25, "oxygen_bond_angstrom": 2.288, "share_of_its_oxygens_on_Si": 0.32, "share_of_its_oxygens_on_Hf": 0.56}, "Ta": {"effective_coordination_number": 4.95, "oxygen_bond_angstrom": 1.948, "share_of_its_oxygens_on_Si": 0.45, "share_of_its_oxygens_on_Hf": 0.36}}, "Si_O_Si_bridges": 41, "oxygens_on_one_Si": 14, "O_O_bonds": 0}, "structure_from_the_learned_potentials": {"cell_angstrom": [10.5, 10.5, 29.0], "elements": "O O Si O O O O O O O Si O O O Si Si O O Si Si O O Si Si O O Si O Si Si O Si Si Si Si Si O Si Si O Si O Si O O O O O Si O O O O O O Si O O O O O O O Si O O Si O O O O O Hf O O Hf O O O O O Hf Hf Hf O Hf O O O O Hf O O O Hf O O Hf Hf O O O O O O O Hf O O O Hf Hf Hf O O O O O O O O Hf O O O Hf Hf Hf O Hf O Hf O O Hf O O O O Hf Hf Hf O O Dy O O O Dy O O O Ta O O Ta Dy O O Dy O O Dy Dy O O", "tags": "0101110100101101000010010111110001110000000001010000111101111101111110002112122122111122222122111122112112122111211221212211211212222112112212211111111111111111111111", "positions_angstrom": [[8.918, 8.432, 8.239], [2.999, 1.246, 11.409], [9.775, 1.052, 7.005], [7.113, 9.387, 9.586], [9.581, 8.264, 10.668], [5.457, 0.468, 10.897], [4.837, 8.443, 7.837], [8.062, 7.776, 19.143], [6.283, 1.078, 8.453], [0.777, 1.049, 6.418], [7.064, 7.156, 12.018], [5.702, 6.305, 5.408], [0.157, 0.691, 11.114], [4.712, 6.471, 9.762], [7.134, 6.383, 6.281], [2.96, 1.741, 12.955], [3.78, 4.45, 5.154], [2.109, 9.531, 5.293], [1.842, 8.138, 6.134], [5.511, 2.351, 7.807], [6.259, 8.495, 12.355], [2.535, 3.349, 7.107], [4.111, 5.93, 5.804], [9.087, 4.248, 10.364], [6.579, 3.515, 7.584], [8.538, 7.021, 12.734], [0.254, 1.698, 9.84], [3.199, 5.878, 11.758], [9.828, 7.013, 11.713], [8.266, 8.268, 9.687], [4.159, 5.885, 7.428], [8.142, 3.76, 7.306], [2.794, 3.078, 8.676], [9.287, 0.648, 12.064], [3.898, 5.231, 10.506], [9.225, 7.663, 17.908], [8.94, 2.442, 6.706], [2.239, 0.499, 5.991], [9.228, 8.556, 6.648], [8.087, 7.658, 5.879], [5.133, 6.892, 8.271], [8.111, 5.044, 6.281], [3.501, 2.99, 5.843], [4.367, 2.756, 8.876], [4.866, 2.257, 6.333], [10.169, 3.061, 10.492], [2.849, 6.98, 5.485], [7.753, 4.057, 11.274], [3.508, 9.333, 8.166], [3.264, 0.193, 7.272], [6.653, 6.576, 7.823], [2.259, 8.384, 7.703], [7.399, 7.052, 10.405], [8.432, 7.23, 16.521], [3.26, 2.281, 16.061], [3.945, 10.437, 11.106], [0.204, 7.961, 6.191], [2.774, 4.446, 9.592], [8.03, 0.805, 10.923], [6.297, 5.848, 12.606], [3.804, 9.526, 12.466], [0.66, 7.207, 12.589], [8.663, 4.085, 8.817], [6.766, 0.402, 9.944], [3.44, 9.705, 9.742], [9.841, 5.607, 10.853], [6.327, 4.32, 12.0], [1.709, 2.02, 9.214], [8.989, 1.939, 13.018], [9.102, 10.183, 6.396], [2.8, 1.732, 5.06], [9.939, 0.973, 8.625], [10.255, 8.099, 23.513], [5.242, 0.158, 20.204], [8.286, 0.472, 20.232], [6.754, 2.851, 23.515], [1.595, 5.53, 20.276], [1.508, 4.144, 23.887], [3.255, 1.376, 22.126], [6.536, 5.503, 17.778], [10.253, 9.35, 21.929], [3.255, 2.85, 23.513], [7.624, 2.202, 14.409], [10.336, 1.323, 19.703], [10.264, 4.144, 17.764], [6.925, 2.339, 20.139], [8.505, 1.705, 23.94], [3.255, 6.627, 22.128], [6.756, 6.626, 22.127], [8.503, 9.394, 23.887], [8.505, 5.514, 22.415], [1.323, 9.805, 15.676], [10.256, 6.628, 22.124], [1.504, 1.703, 23.938], [2.848, 8.676, 16.229], [3.271, 1.557, 18.875], [2.457, 8.261, 19.77], [1.336, 5.366, 17.165], [3.255, 8.1, 23.515], [5.004, 1.704, 23.939], [3.578, 9.758, 17.814], [8.423, 5.433, 20.302], [10.254, 1.377, 22.127], [4.75, 4.892, 15.148], [6.222, 3.364, 13.321], [5.005, 6.954, 23.939], [3.132, 3.279, 19.812], [6.754, 9.349, 21.931], [10.254, 4.101, 21.933], [6.947, 2.152, 18.169], [6.636, 6.233, 19.516], [8.696, 2.76, 17.304], [6.756, 8.099, 23.514], [5.453, 7.922, 19.455], [1.038, 2.931, 19.997], [5.0, 4.145, 23.888], [8.501, 4.146, 23.889], [4.296, 9.772, 15.349], [6.755, 1.377, 22.128], [2.537, 7.709, 14.51], [8.507, 6.953, 23.94], [5.005, 0.264, 22.414], [4.816, 5.577, 20.278], [1.405, 0.241, 20.313], [3.254, 4.1, 21.93], [3.228, 10.071, 19.736], [6.808, 9.42, 19.494], [1.503, 0.264, 22.412], [5.124, 2.965, 20.07], [5.004, 5.514, 22.415], [5.004, 9.394, 23.888], [8.503, 0.265, 22.414], [6.754, 4.099, 21.932], [8.771, 1.307, 15.878], [3.204, 6.579, 19.421], [1.503, 9.394, 23.886], [8.901, 2.955, 19.635], [9.578, 9.194, 17.598], [3.255, 9.348, 21.93], [10.255, 2.85, 23.515], [10.221, 4.659, 19.756], [1.504, 5.514, 22.415], [1.503, 6.954, 23.94], [10.405, 1.528, 17.774], [8.065, 9.494, 15.955], [6.329, 8.18, 14.945], [5.085, 4.182, 10.996], [6.64, 9.986, 17.625], [4.914, 1.018, 17.302], [10.381, 6.571, 18.324], [3.005, 3.349, 13.351], [9.646, 9.917, 13.065], [5.476, 9.51, 13.854], [4.399, 1.343, 13.624], [6.883, 0.196, 14.211], [4.462, 3.089, 14.79], [1.209, 1.418, 15.869], [2.669, 6.963, 17.403], [8.07, 3.842, 15.674], [2.228, 5.786, 13.567], [1.684, 1.071, 13.705], [5.886, 2.202, 15.682], [1.297, 9.304, 13.363], [6.82, 5.869, 15.698], [1.336, 4.831, 15.37], [2.841, 4.546, 18.287]]}, "structure_after_r2SCAN": {"cell_angstrom": [10.5, 10.5, 29.0], "elements": "O O Si O O O O O O O Si O O O Si Si O O Si Si O O Si Si O O Si O Si Si O Si Si Si Si Si O Si Si O Si O Si O O O O O Si O O O O O O Si O O O O O O O Si O O Si O O O O O Hf O O Hf O O O O O Hf Hf Hf O Hf O O O O Hf O O O Hf O O Hf Hf O O O O O O O Hf O O O Hf Hf Hf O O O O O O O O Hf O O O Hf Hf Hf O Hf O Hf O O Hf O O O O Hf Hf Hf O O Dy O O O Dy O O O Ta O O Ta Dy O O Dy O O Dy Dy O O", "tags": "0101110100101101000010010111110001110000000001010000111101111101111110002112122122111122222122111122112112122111211221212211211212222112112212211111111111111111111111", "positions_angstrom": [[8.918, 8.432, 8.239], [2.908, 1.327, 11.272], [9.775, 1.052, 7.005], [7.104, 9.41, 9.59], [9.544, 8.265, 10.679], [5.405, 0.518, 10.871], [4.837, 8.443, 7.837], [7.754, 7.874, 18.926], [6.283, 1.078, 8.453], [0.777, 1.049, 6.418], [6.967, 7.228, 11.963], [5.702, 6.305, 5.408], [0.1, 0.694, 11.115], [4.678, 6.528, 9.754], [7.134, 6.383, 6.281], [2.768, 1.863, 12.797], [3.78, 4.45, 5.154], [2.109, 9.531, 5.293], [1.842, 8.138, 6.134], [5.511, 2.351, 7.807], [6.12, 8.546, 12.255], [2.535, 3.349, 7.107], [4.111, 5.93, 5.804], [9.024, 4.251, 10.378], [6.579, 3.515, 7.584], [8.416, 7.108, 12.733], [0.219, 1.718, 9.843], [3.024, 6.022, 11.621], [9.743, 7.025, 11.754], [8.249, 8.284, 9.676], [4.159, 5.885, 7.428], [8.142, 3.76, 7.306], [2.794, 3.078, 8.676], [9.207, 0.706, 12.048], [3.783, 5.318, 10.442], [8.933, 7.754, 17.717], [8.94, 2.442, 6.706], [2.239, 0.499, 5.991], [9.228, 8.556, 6.648], [8.087, 7.658, 5.879], [5.133, 6.892, 8.271], [8.111, 5.044, 6.281], [3.501, 2.99, 5.843], [4.367, 2.756, 8.876], [4.866, 2.257, 6.333], [10.106, 3.06, 10.525], [2.849, 6.98, 5.485], [7.63, 4.069, 11.206], [3.508, 9.333, 8.166], [3.264, 0.193, 7.272], [6.653, 6.576, 7.823], [2.259, 8.384, 7.703], [7.355, 7.075, 10.37], [8.157, 7.315, 16.325], [3.011, 2.401, 15.865], [3.874, 10.532, 11.032], [0.204, 7.961, 6.191], [2.725, 4.48, 9.52], [7.978, 0.861, 10.902], [6.214, 5.909, 12.556], [3.661, 9.622, 12.378], [0.56, 7.251, 12.636], [8.663, 4.085, 8.817], [6.731, 0.42, 9.935], [3.404, 9.726, 9.717], [9.742, 5.604, 10.924], [6.21, 4.398, 11.909], [1.661, 2.065, 9.201], [8.894, 2.01, 12.976], [9.102, 10.183, 6.396], [2.8, 1.732, 5.06], [9.939, 0.973, 8.625], [9.912, 8.201, 23.265], [4.935, 0.282, 19.96], [7.961, 0.557, 20.001], [6.412, 2.953, 23.268], [1.253, 5.63, 20.043], [1.165, 4.246, 23.64], [2.912, 1.478, 21.878], [6.203, 5.619, 17.52], [9.91, 9.452, 21.682], [2.912, 2.952, 23.266], [7.406, 2.262, 14.24], [10.003, 1.393, 19.47], [9.957, 4.227, 17.534], [6.57, 2.43, 19.901], [8.162, 1.807, 23.692], [2.912, 6.729, 21.88], [6.413, 6.728, 21.88], [8.161, 9.496, 23.64], [8.162, 5.616, 22.167], [1.168, 9.863, 15.483], [9.913, 6.73, 21.876], [1.161, 1.805, 23.69], [2.695, 8.769, 16.06], [2.905, 1.629, 18.603], [2.128, 8.362, 19.519], [1.013, 5.46, 16.943], [2.912, 8.202, 23.267], [4.662, 1.806, 23.691], [3.383, 9.815, 17.647], [8.078, 5.518, 20.054], [9.912, 1.479, 21.879], [4.404, 5.059, 14.85], [6.03, 3.444, 13.208], [4.663, 7.056, 23.692], [2.776, 3.341, 19.559], [6.411, 9.451, 21.683], [9.911, 4.203, 21.685], [6.615, 2.228, 17.95], [6.308, 6.332, 19.265], [8.394, 2.838, 17.112], [6.413, 8.201, 23.267], [5.147, 8.026, 19.228], [0.698, 3.015, 19.773], [4.658, 4.246, 23.64], [8.159, 4.248, 23.642], [4.155, 9.982, 15.267], [6.412, 1.479, 21.88], [2.607, 7.889, 14.292], [8.164, 7.055, 23.692], [4.662, 0.365, 22.167], [4.494, 5.689, 20.042], [1.075, 0.336, 20.076], [2.912, 4.202, 21.682], [2.908, 10.17, 19.513], [6.498, 9.511, 19.263], [1.161, 0.366, 22.164], [4.772, 3.055, 19.831], [4.662, 5.616, 22.168], [4.661, 9.496, 23.64], [8.161, 0.367, 22.167], [6.412, 4.201, 21.684], [8.424, 1.346, 15.751], [2.862, 6.668, 19.206], [1.16, 9.496, 23.638], [8.567, 3.042, 19.387], [9.326, 9.275, 17.404], [2.912, 9.45, 21.683], [9.912, 2.952, 23.268], [9.887, 4.748, 19.517], [1.161, 5.616, 22.168], [1.161, 7.056, 23.692], [10.132, 1.616, 17.553], [7.835, 9.574, 15.761], [6.046, 8.212, 14.826], [4.949, 4.264, 10.945], [6.385, 10.063, 17.4], [4.666, 1.088, 17.086], [10.06, 6.644, 18.132], [2.796, 3.469, 13.156], [9.508, 9.976, 13.063], [5.254, 9.564, 13.735], [4.197, 1.482, 13.486], [6.659, 0.262, 14.016], [4.237, 3.196, 14.616], [1.003, 1.483, 15.7], [2.354, 7.056, 17.185], [7.824, 3.916, 15.481], [2.286, 5.875, 13.536], [1.508, 1.172, 13.544], [5.646, 2.324, 15.51], [1.189, 9.379, 13.202], [6.582, 5.968, 15.446], [1.061, 4.963, 15.155], [2.509, 4.623, 18.06]]}, "notes_on_the_results": {"known_limit": "Where our DFT code holds a lanthanide's 4f shell in the core, it uses pslibrary's PAW files with an added f projector. That projector was set by agreement with VASP, so a repeat in VASP isn't wholly independent. "}, "run_times": ["melt and quench of 2 cells with the learned potential PET-MAD, 64 runs (166 atoms): 2,088 to 6,981 s each on 4 vCPUs (AMD EPYC, Intel Xeon).", "r²SCAN relaxation in our DFT code, 127 runs (166 atoms): 126 to 1,321 s each on 16 vCPUs (AMD EPYC, Intel Xeon).", "HSE06 single point in our DFT code, 4 runs (166 atoms): 553 to 970 s each on 16 vCPUs (AMD EPYC, Intel Xeon)."]}